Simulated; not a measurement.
{"formula": "BaSrPtGa", "space_group": "R3m", "property": "magnetic ground state among collinear orders", "method": {"name": "r²SCAN+rVV10", "program": "dft", "known_error": "On metals with no moment on V to Ni or in an f shell in our tests, it told rightly whether a magnet has a net moment or is an antiferromagnet in 4 of 7, gave moments to 7 of 18 that have no magnetic order, and made weak magnets' moments several times too large. Its competing phases and elements may have used any of our builds. Put on one zero, their energies agreed within 0.13 meV per atom in nine of ten, but about one magnetic run in fifty ended in another state."}, "notes": ["The values with spin–orbit coupling rest on a further run, with no atom moved and the spins started along c. All the others leave it out.", "This is the lowest state found from two collinear starts."], "caution": "Some of these results are doubtful; see the notes after them.", "values": {"magnetic_order": "ferromagnetic", "kind_of_order_is_decided_in_this_method": false, "net_moment_μB_per_formula_unit": 0.18, "magnetisation_T": 0.015, "spin_polarisation_at_fermi_level_percent": -3, "with_spin_orbit": {"net_spin_moment_μB_per_formula_unit": 0.17}, "without_it_on_the_same_k_points": {"net_spin_moment_μB_per_formula_unit": 0.17}}, "structure": {"cell": {"a": 4.434, "c": 25.066}, "sites": [["Ba", "3a", 0, 0, 0], ["Sr", "3a", 0, 0, 0.1655], ["Pt", "3a", 0, 0, 0.4195], ["Ga", "3a", 0, 0, 0.7534]], "relaxed_in": "r²SCAN+rVV10", "starting_structure": "a calculated one from the Alexandria database"}, "ground_state": {"method": "r²SCAN+rVV10", "program": "dft", "energy_above_hull_meV_per_atom": 37}, "notes_on_the_results": {"notes": ["The polarisation is averaged over about 0.1 eV, and is negative since it favours the minority spin.", "The magnetic order is undecided, since no order with opposed spins was tried. The values are for parallel spins. The moment lies between the atoms. DFT often gives a metal weak moments that the real one lacks, so this one's may not be real."]}}